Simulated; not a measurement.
{"formula": "Cu2HgSnSe3S", "space_group": "Cm", "property": "relaxed structure and formation energy", "method": {"name": "r²SCAN", "program": "dft", "known_error": "On compounds other than oxides and halides in our tests, it missed measured formation enthalpies by 0.06 eV per atom and volumes by 1.6% on average. Its competing phases and elements may have used one too. Put on one zero, their energies agreed within 0.13 meV per atom in nine of ten, but about one magnetic run in fifty ended in another state."}, "notes": ["A learned potential took the relaxation's first steps, and DFT finished it. No distortion of lower symmetry was looked for, except any that an order of spins or orbitals brings, so the crystal may be unstable against one.", "The values with spin–orbit coupling rest on a further run, with no atom moved. All the others leave it out.", "The hull is built from a list of measured and predicted phases of these elements, in the same method. Most of those were relaxed by a learned potential and then loosely by DFT, which in a few left the potential's cell as it was.", "In our tests the cohesive energies of 22 transition metals missed by 0.4 eV per atom on average, and a compound carries its elements' errors in proportion.", "A label such as Se1 counts that element's sites, in the structure's order.", "Our list of phases has no other structure of this formula, so none was compared.", "r²SCAN puts Cu's and Ag's filled d levels too high, so such a compound's gap is typically 0.6 to 1.1 eV too narrow, and can close."], "caution": "Some of these results are doubtful; see the notes after them.", "values": {"formation_energy_eV_per_atom": -0.345, "energy_above_hull_meV_per_atom": 11, "cohesive_energy_eV_per_atom": 3.1, "band_gap_eV": 0.0, "states_at_fermi_level_per_eV_per_atom": 0.006, "unenhanced_sommerfeld_coefficient_mJ_per_K2_per_mol_of_atoms": 0.015, "density_g_per_cm3": 6.24, "volume_Å3_per_atom": 23.8, "magnetic_order": "none", "formation_energy_with_spin_orbit_eV_per_atom": -0.346, "band_gap_with_spin_orbit_eV": 0.0, "states_at_fermi_level_with_spin_orbit_per_eV_per_atom": 0.003, "dimensions_of_bonding": 3, "is_polar": true, "nearest_neighbours_Å": {"Cu–S": 2.27, "Cu–Se": 2.43, "Sn–S": 2.47, "Hg–S": 2.61}, "neighbours": {"Cu": "1 S at 2.27 Å and 3 Se (2 at 2.43 and 1 at 2.45 Å) [CuSSe₃ tetrahedron, angles 101 to 121°]", "Hg": "1 S at 2.61 Å and 3 Se (2 at 2.67 and 1 at 2.68 Å) [HgSSe₃ tetrahedron, angles 104 to 112°]", "Sn": "1 S at 2.47 Å and 3 Se at 2.58 Å [SnSSe₃ tetrahedron, angles 101 to 114°]", "Se1": "2 Cu at 2.45 Å, 1 Sn at 2.58 Å and 1 Hg at 2.68 Å", "Se2": "2 Cu at 2.43 Å, 1 Sn at 2.58 Å and 1 Hg at 2.67 Å", "S": "2 Cu at 2.27 Å, 1 Sn at 2.47 Å and 1 Hg at 2.61 Å"}, "shortest_distances_of_other_pairs_Å": {"Cu–Cu": 3.86, "Cu–Sn": 3.9, "Cu–Hg": 3.93}, "lowest_mixture_of_other_formulas": [{"formula": "Cu2HgSnSe4", "space_group": "I-42m", "share_of_atoms": 0.625, "formation_energy_eV_per_atom": -0.333, "structure_is_from": "the Materials Project"}, {"formula": "Cu3SnS4", "space_group": "I-42m", "share_of_atoms": 0.25, "formation_energy_eV_per_atom": -0.435, "structure_is_from": "Alexandria"}, {"formula": "HgSe", "space_group": "P3_221", "share_of_atoms": 0.094, "formation_energy_eV_per_atom": -0.261, "structure_is_from": "the Materials Project"}, {"formula": "SnSe", "space_group": "Pnma", "share_of_atoms": 0.031, "formation_energy_eV_per_atom": -0.455, "structure_is_from": "the Materials Project"}], "energy_above_that_mixture_meV_per_atom": 11}, "structure": {"cell": {"a": 8.185, "b": 8.199, "c": 6.979, "beta": 125.59}, "sites": [["Cu", "4b", 0, 0.2354, 0], ["Hg", "2a", 0.4898, 0, 0.4815], ["Sn", "2a", 0.9987, 0, 0.4839], ["Se", "2a", 0.611, 0, 0.1987], ["Se", "4b", 0.1371, 0.2431, 0.7715], ["S", "2a", 0.0982, 0, 0.2107]], "relaxed_in": "r²SCAN", "before_relaxation": {"source": "a calculated one from the Open Quantum Materials Database", "space_group": "Cm", "cell": {"a": 8.268, "b": 8.265, "c": 7.042, "beta": 125.62}, "sites": [["Cu", "4b", 0, 0.2373, 0], ["Hg", "2a", 0.4871, 0, 0.4842], ["Sn", "2a", 0.9989, 0, 0.4828], ["Se", "2a", 0.6101, 0, 0.2012], ["Se", "4b", 0.1382, 0.2428, 0.7741], ["S", "2a", 0.0964, 0, 0.2068]]}}, "notes_on_the_results": {"notes": ["The states at the Fermi level are averaged over about 0.1 eV. The mesh of k-points doesn't resolve so few, so they and the Sommerfeld coefficient are only rough.", "Through its 3 Se and 1 S, Cu shares corners with 4 Cu (Cu–S/Se–Cu 115 to 125°), 4 Hg and 4 Sn. Through its 3 Se and 1 S, Hg shares corners with 8 Cu and 4 Sn. Through its 3 Se and 1 S, Sn shares corners with 8 Cu and 4 Hg.", "The formation energy is relative to fcc Cu, solid Hg, grey Sn, trigonal Se and orthorhombic S₈.", "The HgSe in the mixture lies 5 meV per atom below its usual form, which is in space group F-43m (COD 9000047).", "No lower state came from starting with parallel spins.", "Any gap is under 0.05 eV, as the valence and conduction bands touch or nearly do. They are at most 0.01 eV apart.", "With spin–orbit coupling any gap is at most 0.01 eV."]}, "run_times": {"relaxation_and_ground_state": ["The learned potential PET-MAD, first guess at the structure, which DFT may not use (8 atoms): 12 s on 4 vCPUs (Intel Xeon).", "r²SCAN single point, 4 runs (8 atoms): from 14 s (180 k-points, light settings) to 34 s (180 k-points, spin-polarised, light settings) on 4 vCPUs (AMD EPYC), summing to 92 s.", "r²SCAN single point (8 atoms, 432 k-points): 15 s on 16 vCPUs (AMD EPYC).", "r²SCAN relaxation (8 atoms, 200 k-points, 5 steps): 17 s on 16 vCPUs (AMD EPYC).", "r²SCAN single point with band energies, 2 runs (8 atoms, 245 k-points): 23 s (bands at 294 k-points) and 42 s (bands at 1,052 k-points) on 16 vCPUs (AMD EPYC).", "r²SCAN single point with band energies (8 atoms, 245 k-points, bands at 20 k-points): 31 s on 4 vCPUs (AMD EPYC).", "r²SCAN single point with density of states (8 atoms, 100 k-points, 800-point k-mesh for the density of states): 17 s on 16 vCPUs (AMD EPYC).", "r²SCAN+SOC single point with density of states (8 atoms, 100 k-points, 800-point k-mesh for the density of states): 2.1 min on 16 vCPUs (AMD EPYC).", "r²SCAN+SOC single point with band energies (8 atoms, 100 k-points, bands at 11 k-points): 22 s on 16 vCPUs (AMD EPYC).", "Together these used 80 vCPU-minutes."]}}